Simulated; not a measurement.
{"formula": "Cs3CoF5", "space_group": "I4/mcm", "property": "refractive index and optical absorption", "method": {"name": "r²SCAN+U by independent particles, moved to HSE06's gap, without excitons, local fields, phonons or spin–orbit coupling", "program": "dft", "known_error": "We have no test on magnets, and in our tests on 54 other crystals with direct gaps over 1.2 eV, it missed the refractive index measured below the gap by 3% on average."}, "notes": ["In a magnet one shift for all transitions is crude, and those within an ion's own shell, which colour many such crystals, are missing.", "The onsets share the error of HSE06's gap. In our tests on 44 magnetic insulators of 3d metals, HSE06 missed the measured gap, mostly an edge of absorption, by 0.7 eV on average, and was usually too wide.", "Coordinates of k are in the reciprocal axes of the conventional cell.", "The remaining notes are on the crystal's structure and ground state.", "In our tests on five chlorides and bromides, the gap in r²SCAN with a U was up to 1.5 eV too narrow. We have tested no fluoride, whose gap may be several eV too narrow.", "r²SCAN+U can choose the wrong magnetic order, or give one to a crystal that really has none."], "caution": "The crystal's structure or ground state is in some doubt; see the notes after the results.", "values": {"refractive_index_at_long_wavelengths": 1.52, "electronic_permittivity": 2.32, "refractive_index_at_589_nm": 1.53, "birefringence_at_long_wavelengths": 0.002, "birefringence_at_589_nm": 0.002, "abbe_number": 71, "onset_of_direct_absorption_at_1_per_μm_eV": 5.34, "onset_above_band_gap_eV": 0.19, "onset_of_direct_absorption_at_10_per_μm_eV": 8.07, "direct_absorption_at_589_nm_per_μm": 0, "efficiency_of_an_ideal_solar_cell_0.5_μm_thick_by_direct_absorption_percent": 0.0}, "structure": {"cell": {"a": 7.948, "c": 12.728}, "sites": [["Cs", "4a", 0, 0, 0.25], ["Cs", "8h", 0.1756, 0.6756, 0], ["Co", "4b", 0, 0.5, 0.25], ["F", "4c", 0, 0, 0], ["F", "16l", 0.1356, 0.6356, 0.3411]], "relaxed_in": "r²SCAN+U (U = 2.3 eV on Co)", "starting_structure": "a calculated one from the Alexandria database"}, "ground_state": {"method": "r²SCAN+U", "program": "dft", "energy_above_hull_meV_per_atom": 37, "magnetic_order": "ferromagnetic", "kind_of_order_is_decided_in_this_method": false}, "notes_on_the_results": {"notes": ["Every transition is moved up by 0.99 eV, which makes the least direct gap 5.33 eV, as in HSE06. The band gap in HSE06 is 5.15 eV, and without a phonon or the flip of a spin nothing is absorbed between the two.", "The transition across r²SCAN+U's least direct gap, at the zone-boundary point k = (0, 0, 1), is forbidden or nearly so: its Kane energy 2|p|²/m is under 0.01 eV. No transition at that point up to 3.0 eV higher has a mean Kane energy of 1 eV.", "Some polarisation reaches 1 per μm at 5.33 eV, and at 5.42 eV all of them do, a spread of 0.09 eV. By axis, it is first reached at 5.42 eV across c and 5.33 eV along c.", "Up to 12 eV, the mean ε₂, smoothed by 0.1 eV, has peaks of 0.58 at 8.2 eV, 1.5 at 9.1 eV, 1.8 at 9.8 eV and 2.0 at 11.6 eV.", "The remaining notes are on the crystal's structure and ground state.", "The magnetic order is undecided, since the lowest states are too close to rank with confidence.", "The gap depends on the order: in r²SCAN+U and on the same k-points, another state, with opposed spins and no net moment, has a gap that is 0.10 eV wider."]}, "run_times": {"this_property": ["HSE06 single point with band energies (18 atoms, 16 k-points, bands at 3 k-points, spin-polarised): 71 s on 16 vCPUs (Intel Xeon).", "r²SCAN+U single point with independent-particle optics (18 atoms, 5×5×5 k-mesh, 168 bands, k·p interpolation between the k-points, spin-polarised): 79 s on 16 vCPUs (Intel Xeon).", "r²SCAN+U single point with independent-particle optics (18 atoms, 5×5×5 k-mesh, 1 k-point for the optics, 49 empty bands, spin-polarised): 40 s on 16 vCPUs (Intel Xeon).", "Together these used 51 vCPU-minutes."]}}